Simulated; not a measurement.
{"series": "on hydroxylated monoclinic HfO₂(-111), with 2.3 terminal OH and 2.3 bridging OH per nm²: first HfL₄ binds at O–H and loses L as HL; and in this step the grafted group loses L as HL to another O–H", "what_changes": "the ligand L", "about": "These values are gathered from the members' own records, and the series may have further members that aren't given here. A pair of members is compared in the methods that have both. The methods disagree on it if two put it in opposite orders, each by more than any stated margin, and it's otherwise too close to tell if one is within that margin. Signs are counted likewise. A percentage is null where the mean size is within the margin. Agreement between methods doesn't show that they're right.", "quantities": [{"quantity": "the barrier from the lowest earlier minimum on the surface to the saddle, in eV"}, {"quantity": "the largest rise on the whole way from the reactants to the products, any desorption included, in eV", "methods_and_checks": ["Plane-wave PAW DFT on slabs in the DFT code, with no zero-point terms. A learned potential proposed the structures, r²SCAN+rVV10 converged them, and any other method is a single point on those. This sort of step missed our check against measurements. Against 4 measured apparent activation energies, of silanes with silica's OH and of water with Al–CH₃, with zero-point terms added, r²SCAN+rVV10 was off by 0.27 eV on average (31% of their mean size), and too low in 2. On the same structures the error was 0.26 eV (30%) in HSE06-D3(BJ), 0.28 eV (33%) in rev-vdW-DF2, 0.48 eV (56%) in RPBE. Of 5 differences over 0.3 eV between those cases, r²SCAN+rVV10 had the right sign in 3, and was off by 0.45 eV (55%) on average. One reference was measured in supercritical CO₂, and one is our slope through two measured rates. No barrier of a metal precursor, or on a nitride, was checked. As a rough test of energies, one molecule's ligand exchanges in r²SCAN+rVV10 released this share of a whole cycle's measured heat, which includes the film's condensation: 72% for Al₂O₃. RPBE has no dispersion term, so can put a state that dispersion binds, as it does a large adsorbed molecule, far too high. The methods' agreement is therefore also counted without it."], "members": [{"member": "Br", "note": "Its own record lists a doubt. Its largest rise ends at a product far above its lowest.", "r²SCAN+rVV10": 2.54, "HSE06-D3(BJ)": 2.63, "rev-vdW-DF2": 2.21, "RPBE": 1.5, "ωB97M-V": 2.68}, {"member": "Cl", "r²SCAN+rVV10": 2.13, "HSE06-D3(BJ)": 2.14, "rev-vdW-DF2": 1.78, "RPBE": 1.27, "ωB97M-V": 2.19}, {"member": "I", "r²SCAN+rVV10": 1.94, "HSE06-D3(BJ)": 2.15, "rev-vdW-DF2": 1.66, "RPBE": 1.08, "ωB97M-V": 2.07}, {"member": "NEtMe", "note": "Its own record lists a doubt. Its largest rise ends at a product far above its lowest.", "r²SCAN+rVV10": 1.58, "HSE06-D3(BJ)": 1.6, "rev-vdW-DF2": 1.32, "RPBE": 0.92, "ωB97M-V": 1.75}, {"member": "NEt₂", "note": "Its own record lists a doubt. Its path starts with a bond already parted, so its barrier may be only a later part's. Its largest rise ends at a product far above its lowest.", "r²SCAN+rVV10": 1.22, "HSE06-D3(BJ)": 1.25, "rev-vdW-DF2": 0.96, "RPBE": 0.45, "ωB97M-V": 1.43}, {"member": "NMe₂", "note": "Its own record lists a doubt. Its largest rise ends at a product far above its lowest.", "r²SCAN+rVV10": 1.82, "HSE06-D3(BJ)": 1.84, "rev-vdW-DF2": 1.58, "RPBE": 1.11, "ωB97M-V": 1.97}, {"member": "OMe", "note": "Its own record lists a doubt. Its largest rise ends at a product far above its lowest.", "r²SCAN+rVV10": 3.51, "HSE06-D3(BJ)": 3.51, "rev-vdW-DF2": 3.27, "RPBE": 2.78, "ωB97M-V": 3.71}, {"member": "OtBu", "note": "Its own record lists a doubt. Its step draws two distant sites together, and its energies may be far lower at a closer pair.", "r²SCAN+rVV10": 2.16, "HSE06-D3(BJ)": 2.19, "rev-vdW-DF2": 1.92, "RPBE": 1.21, "ωB97M-V": 2.27}], "agreement": {"margin": 0.03, "all methods but RPBE": {"on_each_member's_sign": {"agree": 8, "disagree": 0}, "on_each_pair's_order": {"agree": 26, "disagree": 0, "too_close_to_tell": 2}}, "all methods": {"on_each_member's_sign": {"agree": 8, "disagree": 0}, "on_each_pair's_order": {"agree": 25, "disagree": 1, "too_close_to_tell": 2}}, "HSE06-D3(BJ) against r²SCAN+rVV10": {"on_each_member's_sign": {"agree": 8, "disagree": 0}, "on_each_pair's_order": {"agree": 26, "disagree": 0, "too_close_to_tell": 2}, "mean_difference": 0.0512, "mean_absolute_difference_as_percent_of_the_mean_size": 2.4, "mean_absolute_difference_in_changes_between_members_as_percent_of_their_mean_size": 8.7}, "rev-vdW-DF2 against r²SCAN+rVV10": {"on_each_member's_sign": {"agree": 8, "disagree": 0}, "on_each_pair's_order": {"agree": 27, "disagree": 0, "too_close_to_tell": 1}, "mean_difference": -0.275, "mean_absolute_difference_as_percent_of_the_mean_size": 13.0, "mean_absolute_difference_in_changes_between_members_as_percent_of_their_mean_size": 6.1}, "ωB97M-V against r²SCAN+rVV10": {"on_each_member's_sign": {"agree": 8, "disagree": 0}, "on_each_pair's_order": {"agree": 27, "disagree": 0, "too_close_to_tell": 1}, "mean_difference": 0.146, "mean_absolute_difference_as_percent_of_the_mean_size": 6.9, "mean_absolute_difference_in_changes_between_members_as_percent_of_their_mean_size": 7.4}, "RPBE against r²SCAN+rVV10": {"on_each_member's_sign": {"agree": 8, "disagree": 0}, "on_each_pair's_order": {"agree": 26, "disagree": 0, "too_close_to_tell": 2}, "mean_difference": -0.823, "mean_absolute_difference_as_percent_of_the_mean_size": 38.9, "mean_absolute_difference_in_changes_between_members_as_percent_of_their_mean_size": 19.7}}}, {"quantity": "the reaction energy, in eV", "methods_and_checks": ["Plane-wave PAW DFT on slabs in the DFT code, with no zero-point terms. A learned potential proposed the structures, r²SCAN+rVV10 converged them, and any other method is a single point on those. This sort of step missed our check against measurements. Against 4 measured apparent activation energies, of silanes with silica's OH and of water with Al–CH₃, with zero-point terms added, r²SCAN+rVV10 was off by 0.27 eV on average (31% of their mean size), and too low in 2. On the same structures the error was 0.26 eV (30%) in HSE06-D3(BJ), 0.28 eV (33%) in rev-vdW-DF2, 0.48 eV (56%) in RPBE. Of 5 differences over 0.3 eV between those cases, r²SCAN+rVV10 had the right sign in 3, and was off by 0.45 eV (55%) on average. One reference was measured in supercritical CO₂, and one is our slope through two measured rates. No barrier of a metal precursor, or on a nitride, was checked. As a rough test of energies, one molecule's ligand exchanges in r²SCAN+rVV10 released this share of a whole cycle's measured heat, which includes the film's condensation: 72% for Al₂O₃. RPBE has no dispersion term, so can put a state that dispersion binds, as it does a large adsorbed molecule, far too high. The methods' agreement is therefore also counted without it."], "members": [{"member": "Br", "note": "Its own record lists a doubt. Its largest rise ends at a product far above its lowest.", "r²SCAN+rVV10": 1.91, "HSE06-D3(BJ)": 1.99, "rev-vdW-DF2": 1.63, "RPBE": 0.94, "ωB97M-V": 2.03}, {"member": "Cl", "note": "In RPBE another of its products lies lower.", "r²SCAN+rVV10": 1.91, "HSE06-D3(BJ)": 1.95, "rev-vdW-DF2": 1.64, "RPBE": 0.96, "ωB97M-V": 1.95}, {"member": "I", "r²SCAN+rVV10": 1.83, "HSE06-D3(BJ)": 2.04, "rev-vdW-DF2": 1.54, "RPBE": 0.8, "ωB97M-V": 1.98}, {"member": "NEtMe", "note": "Its own record lists a doubt. Its largest rise ends at a product far above its lowest.", "r²SCAN+rVV10": 1.03, "HSE06-D3(BJ)": 1.04, "rev-vdW-DF2": 0.78, "RPBE": -0.52, "ωB97M-V": 1.07}, {"member": "NEt₂", "note": "Its own record lists a doubt. Its path starts with a bond already parted, so its barrier may be only a later part's. Its largest rise ends at a product far above its lowest.", "r²SCAN+rVV10": 0.6, "HSE06-D3(BJ)": 0.58, "rev-vdW-DF2": 0.35, "RPBE": -1.48, "ωB97M-V": 0.73}, {"member": "NMe₂", "note": "Its own record lists a doubt. Its largest rise ends at a product far above its lowest.", "r²SCAN+rVV10": 1.02, "HSE06-D3(BJ)": 1.11, "rev-vdW-DF2": 0.81, "RPBE": -0.5, "ωB97M-V": 1.0}, {"member": "OMe", "note": "Its own record lists a doubt. Its largest rise ends at a product far above its lowest.", "r²SCAN+rVV10": 2.26, "HSE06-D3(BJ)": 2.25, "rev-vdW-DF2": 2.0, "RPBE": 1.26, "ωB97M-V": 2.26}, {"member": "OtBu", "note": "Its own record lists a doubt. Its step draws two distant sites together, and its energies may be far lower at a closer pair.", "r²SCAN+rVV10": 1.92, "HSE06-D3(BJ)": 1.92, "rev-vdW-DF2": 1.62, "RPBE": 0.29, "ωB97M-V": 1.99}], "agreement": {"margin": 0.03, "all methods but RPBE": {"on_each_member's_sign": {"agree": 8, "disagree": 0}, "on_each_pair's_order": {"agree": 21, "disagree": 4, "too_close_to_tell": 3}}, "all methods": {"on_each_member's_sign": {"agree": 5, "disagree": 3}, "on_each_pair's_order": {"agree": 21, "disagree": 5, "too_close_to_tell": 2}}, "HSE06-D3(BJ) against r²SCAN+rVV10": {"on_each_member's_sign": {"agree": 8, "disagree": 0}, "on_each_pair's_order": {"agree": 21, "disagree": 3, "too_close_to_tell": 4}, "mean_difference": 0.05, "mean_absolute_difference_as_percent_of_the_mean_size": 3.7, "mean_absolute_difference_in_changes_between_members_as_percent_of_their_mean_size": 12.6}, "rev-vdW-DF2 against r²SCAN+rVV10": {"on_each_member's_sign": {"agree": 8, "disagree": 0}, "on_each_pair's_order": {"agree": 24, "disagree": 0, "too_close_to_tell": 4}, "mean_difference": -0.264, "mean_absolute_difference_as_percent_of_the_mean_size": 16.9, "mean_absolute_difference_in_changes_between_members_as_percent_of_their_mean_size": 4.9}, "ωB97M-V against r²SCAN+rVV10": {"on_each_member's_sign": {"agree": 8, "disagree": 0}, "on_each_pair's_order": {"agree": 22, "disagree": 0, "too_close_to_tell": 6}, "mean_difference": 0.0662, "mean_absolute_difference_as_percent_of_the_mean_size": 4.6, "mean_absolute_difference_in_changes_between_members_as_percent_of_their_mean_size": 11.2}, "RPBE against r²SCAN+rVV10": {"on_each_member's_sign": {"agree": 5, "disagree": 3}, "on_each_pair's_order": {"agree": 23, "disagree": 1, "too_close_to_tell": 4}, "mean_difference": -1.34, "mean_absolute_difference_as_percent_of_the_mean_size": 86.0, "mean_absolute_difference_in_changes_between_members_as_percent_of_their_mean_size": 70.9}}}]}